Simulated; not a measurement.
{"series": "Capture at the levels of Mg_Si–Mg_Si in 4H-SiC", "what_changes": "the charge", "about": "These values are gathered from the members' own records, and the series may have further members that aren't given here. A pair of members is compared in the methods that have both. The methods disagree on it if two put it in opposite orders, each by more than any stated margin, and it's otherwise too close to tell if one is within that margin. Signs are counted likewise. A percentage is null where the mean size is within the margin. Agreement between methods doesn't show that they're right.", "quantities": [{"quantity": "the level above the valence band, in eV", "methods_and_checks": ["DFT, in supercells of 120 to 224 sites, with the screened hybrid HSE06, r²SCAN with 1/ε∞ of exact exchange (DD-r²SCAN), the middle-range hybrid HISS and plain r²SCAN. Each has its own band edges and its own curves, along the line between the two charges' minima. A small v is a vacancy. HSE06's levels passed their lab check, missing 55 measured ones, mostly in Si, Ge and GaN, by 0.13 eV on average (10% of the gap), while HISS's and r²SCAN's failed it. HSE06's differences within a host missed by 0.14 eV, nearly their own mean size, its only three in oxides were about 0.4 eV too shallow, and no gate oxide or silicon nitride was checked."], "members": [{"member": "(+1/0)", "note": "It lies on the hexagonal site of Si and the quasi-cubic site of Si. Its own record has further notes. It's outside the gap in r²SCAN.", "HSE06": 0.28, "DD-r²SCAN": 0.42, "HISS": 0.46, "r²SCAN": 0.0}, {"member": "(-1/-2)", "note": "It lies on the hexagonal site of Si and the quasi-cubic site of Si. Its own record has further notes.", "HSE06": 1.1, "DD-r²SCAN": 1.26, "HISS": 1.36, "r²SCAN": 0.81}, {"member": "(-2/-3)", "note": "It lies on the quasi-cubic site of Si and the quasi-cubic site of Si. Its own record has further notes.", "DD-r²SCAN": 1.58, "HISS": 1.68, "r²SCAN": 1.21}]}, {"quantity": "the mean of the two charges' relaxation energies, in eV", "methods_and_checks": ["DFT, in supercells of 120 to 224 sites, with the screened hybrid HSE06, r²SCAN with 1/ε∞ of exact exchange (DD-r²SCAN), the middle-range hybrid HISS and plain r²SCAN. Each has its own band edges and its own curves, along the line between the two charges' minima. A small v is a vacancy. These missed their lab check: 20 in HSE06, mostly in GaN, were too large by 0.17 eV on average (53% of their mean), as an offset and not a factor, though changes within a host were good to 28%."], "members": [{"member": "(+1/0)", "note": "It lies on the hexagonal site of Si and the quasi-cubic site of Si. Its own record has further notes.", "HSE06": 0.26, "DD-r²SCAN": 0.29, "HISS": 0.39, "r²SCAN": 0.15}, {"member": "(-1/-2)", "note": "It lies on the hexagonal site of Si and the quasi-cubic site of Si. Its own record has further notes.", "HSE06": 0.36, "HISS": 0.49, "r²SCAN": 0.21}, {"member": "(-2/-3)", "note": "It lies on the quasi-cubic site of Si and the quasi-cubic site of Si. Its own record has further notes.", "HSE06": 0.3, "DD-r²SCAN": 0.33, "HISS": 0.46, "r²SCAN": 0.16}]}, {"quantity": "the classical barrier to capturing an electron, in eV, where the level is in the gap and the curves give one under 2.5", "methods_and_checks": ["DFT, in supercells of 120 to 224 sites, with the screened hybrid HSE06, r²SCAN with 1/ε∞ of exact exchange (DD-r²SCAN), the middle-range hybrid HISS and plain r²SCAN. Each has its own band edges and its own curves, along the line between the two charges' minima. A small v is a vacancy. These missed their lab check: half of 16 in HSE06 were 0.12 to 2.3 eV where the measured activation energy is under 0.09, so a high one doesn't show that the real capture is slow."], "members": [{"member": "(+1/0)", "note": "It lies on the hexagonal site of Si and the quasi-cubic site of Si. Its own record has further notes. HSE06's is not found, as the level stops moving. In HSE06 the carrier moves to other atoms on the way to the conduction band, and the curves follow it."}, {"member": "(-1/-2)", "note": "It lies on the hexagonal site of Si and the quasi-cubic site of Si. Its own record has further notes. HSE06's, DD-r²SCAN's and HISS's rest on an extended curve."}, {"member": "(-2/-3)", "note": "It lies on the quasi-cubic site of Si and the quasi-cubic site of Si. Its own record has further notes. HSE06's, DD-r²SCAN's and HISS's rest on an extended curve."}]}, {"quantity": "the classical barrier to capturing a hole, in eV, where the level is in the gap and the curves give one under 2.5", "methods_and_checks": ["DFT, in supercells of 120 to 224 sites, with the screened hybrid HSE06, r²SCAN with 1/ε∞ of exact exchange (DD-r²SCAN), the middle-range hybrid HISS and plain r²SCAN. Each has its own band edges and its own curves, along the line between the two charges' minima. A small v is a vacancy. These missed their lab check: half of 16 in HSE06 were 0.12 to 2.3 eV where the measured activation energy is under 0.09, so a high one doesn't show that the real capture is slow."], "members": [{"member": "(+1/0)", "note": "It lies on the hexagonal site of Si and the quasi-cubic site of Si. Its own record has further notes. HSE06's and HISS's rest on an extended curve.", "HSE06": 0.0, "DD-r²SCAN": 0.02, "HISS": 0.01}, {"member": "(-1/-2)", "note": "It lies on the hexagonal site of Si and the quasi-cubic site of Si. Its own record has further notes. HSE06's is 0.4 to 0.9, by where the extension begins. HISS's and r²SCAN's rest on an extended curve. In HSE06 the range of the hole's barrier includes an extension from a point at which two orbitals seem to mix, which tends to be too high."}, {"member": "(-2/-3)", "note": "It lies on the quasi-cubic site of Si and the quasi-cubic site of Si. Its own record has further notes. HSE06's is not found, as too few points count. HISS's rests on an extended curve."}]}]}